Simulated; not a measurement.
{"formula": "K2CdCr2O8·2H2O", "space_group": "P-1", "property": "Seebeck coefficient against doping and temperature", "of": {"carriers": "holes"}, "method": {"name": "Boltzmann equation at a constant relaxation time, on r²SCAN's bands with spin–orbit coupling", "program": "The DFT code and BoltzTraP2 26.3.1", "known_error": "In our only tests with gaps over 1 eV in r²SCAN, on three oxides and TiCoSb, whose gaps reach 2.2 eV, it fell short of all 14 measured coefficients, typically by a third."}, "notes": ["BoltzTraP2 interpolated the bands from 128 k-points that symmetry leaves distinct, and misses further points near the edges by about 2 meV.", "Each mass is that of one parabolic band with as many holes and the same conductivity or Seebeck coefficient.", "The values without an axis are for grains of all orientations side by side. In so low a symmetry the axes are the conductivity's principal ones, which are found anew at each doping and temperature.", "While one sign of carrier conducts, the coefficient depends on how the relaxation time changes with energy, and not on its length. The second set of values has scattering in proportion to the density of states, which in doped crystals missed measurements by more, nearly always falling short, and sometimes had the wrong sign.", "The highest power factor is sought among the dopings of 10¹⁷ to 10²¹ per cm³ that give the coefficient the carriers' own sign, and leave the Fermi level within 0.5 eV of the gap.", "Doping only moves the Fermi level in the static crystal's bands, which is crude at 10²¹ per cm³. Phonon drag and polarons are left out, and whether the crystal can be so doped or so heated isn't calculated.", "The remaining notes are on the crystal's structure and ground state.", "In a chromate or an alkali metal's vanadate, the gap in r²SCAN can be too wide, as four were by 15 to 23% in our tests."], "structure": {"cell": {"a": 5.906, "b": 6.417, "c": 7.573, "alpha": 109.42, "beta": 96.54, "gamma": 109.66}, "sites": [["K", "2i", 0.3532, 0.7043, 0.241], ["Cd", "1a", 0, 0, 0], ["Cr", "2i", 0.3234, 0.6531, 0.7595], ["O", "2i", 0.0681, 0.9727, 0.2895], ["O", "2i", 0.1101, 0.6805, 0.8799], ["O", "2i", 0.2395, 0.366, 0.6202], ["O", "2i", 0.355, 0.8118, 0.6314], ["O", "2i", 0.4103, 0.26, 0.0829], ["H", "2i", 0.0621, 0.1474, 0.6832], ["H", "2i", 0.1254, 0.1276, 0.4016]], "relaxed_in": "r²SCAN", "starting_structure": "a calculated one from the Open Quantum Materials Database"}, "values": {"net_doping_per_cm3": [1e+18, 1e+19, 1e+20, 1e+21], "seebeck_coefficient_microvolt_per_K": {"300 K": [638, 441, 248, 88], "600 K": [727, 528, 331, 144], "900 K": [776, 577, 379, 186]}, "seebeck_coefficient_with_scattering_by_density_of_states_microvolt_per_K": {"300 K": [571, 373, 182, 23], "600 K": [664, 465, 268, 83], "900 K": [719, 521, 323, 130]}, "seebeck_coefficient_by_axis_microvolt_per_K": {"best conducting": {"300 K": [648, 450, 258, 102], "600 K": [737, 539, 342, 152], "900 K": [780, 582, 384, 188]}, "second": {"300 K": [630, 433, 240, 82], "600 K": [721, 523, 326, 140], "900 K": [774, 576, 378, 186]}, "third": {"300 K": [628, 430, 236, 55], "600 K": [705, 506, 309, 119], "900 K": [763, 565, 367, 177]}}, "conductivity_over_relaxation_time_1e18_per_ohm_m_s": {"300 K": [0.0077, 0.077, 0.74, 5.4], "600 K": [0.0047, 0.047, 0.46, 3.7], "900 K": [0.003, 0.03, 0.3, 2.5]}, "conductivity_over_relaxation_time_by_axis_1e18_per_ohm_m_s": {"best conducting": {"300 K": [0.011, 0.11, 1.1, 8.7], "600 K": [0.0075, 0.075, 0.73, 6.2], "900 K": [0.0049, 0.049, 0.49, 4.2]}, "second": {"300 K": [0.0075, 0.074, 0.71, 4.9], "600 K": [0.0043, 0.043, 0.42, 3.3], "900 K": [0.0027, 0.027, 0.27, 2.3]}, "third": {"300 K": [0.0046, 0.045, 0.43, 2.6], "600 K": [0.0024, 0.024, 0.23, 1.7], "900 K": [0.0014, 0.014, 0.14, 1.1]}}, "fermi_level_below_the_valence_band_top_eV": {"300 K": [-0.13, -0.07, -0.01, 0.09], "600 K": [-0.33, -0.21, -0.09, 0.05], "900 K": [-0.56, -0.38, -0.2, -0.01]}, "conductivity_mass_in_electron_masses": {"300 K": [3.7, 3.7, 3.8, 5.2], "600 K": [5.9, 6.0, 6.1, 7.6], "900 K": [9.3, 9.3, 9.5, 11]}, "seebeck_mass_in_electron_masses": {"300 K": [3.1, 3.1, 3.1, 3.1], "600 K": [3.0, 3.0, 3.0, 2.9], "900 K": [3.0, 3.0, 3.0, 2.8]}, "highest_power_factor_over_relaxation_time_1e10_W_per_m_K2_s": {"300 K": 5.6, "600 K": 8.2, "900 K": 8.8}, "doping_at_that_power_factor_per_cm3": {"300 K": 3e+20, "600 K": 6e+20, "900 K": 9e+20}, "seebeck_coefficient_at_that_power_factor_microvolt_per_K": {"300 K": 158, "600 K": 186, "900 K": 192}, "gap_of_these_bands_eV": 3.0}, "ground_state": {"method": "r²SCAN", "program": "dft", "energy_above_hull_meV_per_atom": 0, "magnetic_order": "none"}, "notes_on_the_results": {"notes": ["The bands have a gap of 3.00 eV, against a gap of 3.01 eV without spin–orbit coupling.", "Within 0.3 eV of their top, the valence bands have maxima at the zone-boundary point k = (0, 0.5, −0.5) (one valley), at the zone-boundary point k = (0.5, −0.5, 0) (one valley, 0.27 eV lower) and at the zone-boundary point k = (0, 0.5, 0) (one valley, 0.28 eV lower). Here k is in the reciprocal axes of the conventional cell. Valleys with a barrier of under 15 meV between them count as one."]}, "run_times": {"this_property": ["r²SCAN+SOC single point with band energies, 2 runs (19 atoms, 48 k-points): 26 s (bands at 86 k-points) and 27 s (bands at 82 k-points) on 16 vCPUs (AMD EPYC).", "BoltzTraP2, band interpolation and Boltzmann transport (19 atoms, 12 bands, 128 irreducible k-points): 6 s on 4 vCPUs (AMD EPYC).", "BoltzTraP2, band interpolation and search for valleys (19 atoms, 12 bands, 128 irreducible k-points): 3 s on 4 vCPUs (AMD EPYC).", "Together these used 15 vCPU-minutes."]}}